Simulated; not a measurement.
{"formula": "Mg4RuIrSn2", "space_group": "P-6m2", "property": "plasma frequency and Fermi velocity", "method": {"name": "r²SCAN", "program": "The DFT code and BoltzTraP2 26.3.1", "known_error": "In our tests on 28 metals, its plasma frequencies missed the measured ones by 13% in the median and were mostly too high, most of all in the magnets Fe and FeSn, at 1.7 and 2.6 times the measured."}, "notes": ["BoltzTraP2 interpolated the bands from 680 irreducible k-points. The sums over the Fermi surface are at 300 K, without spin–orbit coupling. The plasma frequency is Drude's, unscreened. All electrons are taken to have one mean free path λ, which isn't calculated. Correlations that make electrons heavier are left out."], "structure": {"cell": {"a": 4.543, "c": 8.613}, "sites": [["Mg", "2g", 0, 0, 0.3261], ["Mg", "2h", "1/3", "2/3", 0.1735], ["Ru", "1a", 0, 0, 0], ["Ir", "1d", "1/3", "2/3", 0.5], ["Sn", "1e", "2/3", "1/3", 0], ["Sn", "1f", "2/3", "1/3", 0.5]], "relaxed_in": "r²SCAN", "starting_structure": "a calculated one from the Open Quantum Materials Database"}, "values": {"plasma_frequency_eV": 4.5, "rms_fermi_velocity_1e5_m_per_s": 4.95, "resistivity_times_mean_free_path_1e-16_ohm_m2": 14.0, "lowest_plasma_frequency_eV": 2.97, "highest_plasma_frequency_eV": 5.1, "resistivity_times_mean_free_path_along_best_axis_1e-16_ohm_m2": 12.7, "resistivity_times_mean_free_path_along_worst_axis_1e-16_ohm_m2": 17.8}, "ground_state": {"method": "r²SCAN", "program": "dft", "energy_above_hull_meV_per_atom": 21, "magnetic_order": "none"}, "notes_on_the_results": {"notes": ["The plasma frequency is 5.10 eV in the ab plane and 2.97 along c, with a root mean square of 4.50. On their own k-mesh, these sums have 0.61 states per eV and atom at the Fermi level.", "The resistivity times λ is 12.7 × 10⁻¹⁶ Ω m² in the ab plane and 17.8 along c, with a harmonic mean of 14.0."]}, "run_times": {"this_property": ["r²SCAN single point with band energies, 2 runs (8 atoms, 405 k-points): 23 s (bands at 56 k-points) and 25 s (bands at 135 k-points) on 4 vCPUs (AMD EPYC).", "r²SCAN single point with band energies, 5 runs (8 atoms, 405 k-points): from 11 s (bands at 264 k-points) to 23 s (bands at 320 k-points) on 16 vCPUs (AMD EPYC), summing to 93 s.", "BoltzTraP2, band interpolation and Boltzmann transport, 4 runs (8 atoms, 5 bands): from 5 s (56 irreducible k-points) to 10 s (680 irreducible k-points) on 4 vCPUs (AMD EPYC), summing to 29 s.", "Together these used 30 vCPU-minutes."]}}